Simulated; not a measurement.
{"formula": "MgTe", "space_group": "Pmmn", "property": "lattice thermal conductivity", "of": {"temperature_K": 300}, "method": {"name": "the phonons' Boltzmann equation with three-phonon, four-phonon and isotope scattering, and wave-like tunnelling between branches, on forces from r²SCAN+rVV10", "program": "The DFT code, phono3py 4.13 and FourPhonon 1.3, with our own scripts for the force constants", "known_error": "In our test of r²SCAN near 300 K on 44 crystals that are bonded in three dimensions, it lay typically 13% above single crystals' measured values and 50% above polycrystals', and one in ten was off by a factor of 2."}, "notes": ["The conductivity is a mean over directions, for the perfect lattice as it is at 0 K, whether or not that survives to this temperature.", "The force constants were fitted to the forces in 118 randomly displaced supercells, with Born charges found by perturbation theory with r²SCAN.", "The strongest bonds set the cubic forces' share, which says little of a loosely held atom.", "The carriers' medians are weighted by the heat that each mode carries, and that of the free path needn't be the product of the other two. These medians follow whichever modes still carry the heat, so more scattering can raise them.", "The carriers' speed along a direction is only its part that way, and the figures that name no direction are of the mean.", "Branches are counted from the lowest at each wavevector.", "The phonons' mesh has 675 wavevectors, and a listed mode's share of the heat is that of all its equivalent wavevectors together. The modes nearest Γ also stand for the longer waves that the mesh misses, so their shares, and those of the lowest frequencies, depend on the mesh. The four-phonon rates are sampled at random, so the lifetime and share of a mode that is scattered mostly that way can be far off.", "Tunnelling between branches is in the conductivity, and is left out of the shares of the heat and of the medians.", "An element's sites are numbered in the order in which the structure lists them.", "Wavevectors q are in the reciprocal axes of the conventional cell.", "The values leave out spin–orbit coupling.", "The remaining notes are on the crystal's structure and ground state.", "The gap in r²SCAN+rVV10 is typically 20 to 30% too narrow, by our tests.", "With spin–orbit coupling a gap in r²SCAN+rVV10 is usually too narrow, so it needn't be nearer the real one than the gap without."], "caution": "The crystal's structure or ground state is in some doubt; see the notes after the results.", "structure": {"origin_choice": 2, "cell": {"a": 4.537, "b": 14.079, "c": 6.589}, "sites": [["Mg", "2a", 0.25, 0.25, 0.0565], ["Mg", "4e", 0.25, 0.5986, 0.4511], ["Te", "2b", 0.25, 0.75, 0.1831], ["Te", "4e", 0.25, 0.0892, 0.3012]], "relaxed_in": "r²SCAN+rVV10", "starting_structure": "a calculated one from the Alexandria database"}, "values": {"conductivity_W_per_m_K": 2.4, "conductivity_by_axis_W_per_m_K": {"a": 4.2, "b": 2.1, "c": 1.0}, "isotopically_pure_conductivity_W_per_m_K": 2.5, "conductivity_in_100_nm_grains_W_per_m_K": 1.8, "conductivity_by_axis_within_one_100_nm_grain_W_per_m_K": {"a": 3.1, "b": 1.6, "c": 0.7}, "frequency_below_which_heat_is_carried_in_100_nm_grains_cm-1": {"50%": 46, "90%": 100}, "percent_of_heat_by_the_lowest_three_branches_in_100_nm_grains": 34, "lattice_thermal_diffusivity_mm2_per_s": 2.2, "isochoric_heat_capacity_MJ_per_m3_K": 1.11, "heat_carriers": {"median_free_path_nm": 19, "median_speed_km_per_s": 1.4, "median_lifetime_ps": 15, "percent_of_heat_capacity_that_carries_half_the_heat": 3.9}, "heat_carriers_along_the_best_direction": {"median_speed_km_per_s": 1.3, "median_lifetime_ps": 14, "percent_of_heat_capacity_that_carries_half_the_heat": 2.8}, "heat_carriers_along_the_worst_direction": {"median_speed_km_per_s": 0.8, "median_lifetime_ps": 20, "percent_of_heat_capacity_that_carries_half_the_heat": 0.76}, "frequency_below_which_heat_is_carried_cm-1": {"50%": 36, "90%": 90}, "percent_of_heat_by_frequency_cm-1": {"0 to 20": 27, "20 to 40": 26, "40 to 60": 23, "60 to 80": 11, "80 to 100": 5, "100 to 120": 3, "over 120": 5}, "percent_of_heat_by_branch": {"1": 17, "2": 22, "3": 9, "4": 5, "5": 4, "6": 4, "7 to 36": 40}, "modes_that_carry_the_most_heat": [{"branch": 2, "at": "q = (1/15, 1/5, 0)", "equivalent_wavevectors": 4, "frequency_cm-1": 14, "speed_km_per_s": 2.0, "lifetime_ps": 170, "percent_of_heat": 2.7}, {"branch": 2, "at": "q = (1/15, 0, 0)", "equivalent_wavevectors": 2, "frequency_cm-1": 8, "speed_km_per_s": 1.8, "lifetime_ps": 310, "percent_of_heat": 2.2}, {"branch": 2, "at": "q = (1/15, 1/5, 1/9)", "equivalent_wavevectors": 8, "frequency_cm-1": 17, "speed_km_per_s": 1.9, "lifetime_ps": 73, "percent_of_heat": 2.0}, {"branch": 2, "at": "q = (0, 0, 1/9)", "equivalent_wavevectors": 2, "frequency_cm-1": 9, "speed_km_per_s": 1.6, "lifetime_ps": 220, "percent_of_heat": 1.5}, {"branch": 2, "at": "q = (0, 1/5, 1/9)", "equivalent_wavevectors": 4, "frequency_cm-1": 11, "speed_km_per_s": 1.5, "lifetime_ps": 120, "percent_of_heat": 1.1}, {"branch": 1, "at": "q = (2/15, 1/5, 1/9)", "equivalent_wavevectors": 8, "frequency_cm-1": 18, "speed_km_per_s": 1.7, "lifetime_ps": 61, "percent_of_heat": 1.1}, {"branch": 1, "at": "q = (1/15, 0, 0)", "equivalent_wavevectors": 2, "frequency_cm-1": 7, "speed_km_per_s": 1.5, "lifetime_ps": 210, "percent_of_heat": 1.1}, {"branch": 3, "at": "q = (1/15, 0, 0)", "equivalent_wavevectors": 2, "frequency_cm-1": 16, "speed_km_per_s": 3.0, "lifetime_ps": 52, "percent_of_heat": 1.0}], "heat_capacity_weighted_anharmonic_linewidth_percent_of_frequency": 1.7, "cubic_forces_at_classical_thermal_displacements_percent_of_harmonic": 23, "four_phonon_percent_of_heat_carrying_phonons_scattering": 24, "tunnelling_percent_of_conductivity": 4}, "ground_state": {"method": "r²SCAN+rVV10", "program": "dft", "energy_above_hull_meV_per_atom": 75, "magnetic_order": "none"}, "notes_on_the_results": {"notes": ["The conductivity would be 40% higher without four-phonon scattering, and 4% lower in the relaxation-time approximation.", "Our own correction for the longest sound waves, which phono3py's mesh samples poorly, gives 7% of the conductivity.", "The grains' walls are taken to scatter every phonon. The conductivity in grains includes 0.10 W/(m K) of tunnelling, which was calculated again with the walls' scattering added to the modes' widths. The values by axis within one grain include tunnelling.", "Tunnelling isn't calculated again for the mean values without four-phonon scattering and with one isotope of each element, but is held at 0.10 W/(m K).", "By the fitted force constants, the lowest optical mode at Γ is 29 cm⁻¹, moving the atoms mostly along a, with 85% of its kinetic energy on Te (85% on Te2) and 15% on Mg (15% on Mg2); and the lowest mode of the waves that double the cell, at q = (0, 0, 1/2), is 16 cm⁻¹, with 88% of its kinetic energy on Te (61% on Te2 and 27% on Te1) and 12% on Mg (10% on Mg2). Under 40 cm⁻¹ the fit can be off by tens of cm⁻¹, and can hide a weak instability. A mode can be low because its atoms are heavy, so these shares needn't show which atom is held most loosely.", "A separate calculation of its harmonic spectrum, by frozen waves, found no imaginary mode at its own wavevectors.", "The remaining notes are on the crystal's structure and ground state.", "The crystal lies 75 meV per atom above another structure of this formula, a measured one (COD 1538744) in space group P6_3mc."]}, "run_times": {"this_property": ["Drawing of randomly displaced supercells: 1 s on 4 vCPUs (AMD EPYC).", "r²SCAN+rVV10 single point, 122 runs: from 5 s (36 atoms, 4 k-points) to 80 s (60 atoms, 2×2×2 k-mesh) on 16 vCPUs, summing to 42 min.", "r²SCAN DFPT permittivity and Born charges with their ground state (12 atoms, 24 k-points, further k-points of its own for the field's response): 65 s on 16 vCPUs (Intel Xeon).", "phono3py and FourPhonon, phonon Boltzmann transport with three-phonon scattering and randomly sampled four-phonon processes, after a fit of force constants to given forces (12 atoms, 675 three-phonon q-points): 5.0 min on 16 vCPUs (AMD EPYC).", "Together these used 13 vCPU-hours."]}}